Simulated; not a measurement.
{"series": "Protons in whole cells of amorphous InGaZnO₄", "what_changes": "its density, by the room that its melt was given", "about": "These values are gathered from the members' own records, and the series may have further members that aren't given here. A pair of members is compared in the methods that have both. The methods disagree on it if two put it in opposite orders, each by more than any stated margin, and it's otherwise too close to tell if one is within that margin. Signs are counted likewise. A percentage is null where the mean size is within the margin. Agreement between methods doesn't show that they're right.", "quantities": [{"quantity": "the mean over cells of the level (+1/−1) between a cell's lowest forms, with H⁻ alone at −1, from the conduction edge, in eV", "methods_and_checks": ["Plane-wave PAW DFT, in periodic amorphous cells of about 72 metal atoms that a learned potential quenched and r²SCAN relaxed. r²SCAN found the structures, and the hybrids are single points there. DD-PBE0 has 1/ε∞ of exact exchange, and HISS is a double range-separated hybrid. \"HSE06, relaxed\" is no single point, but has each structure converged again in HSE06. The hybrids ran only at each cell's weightiest sites and saddles, of which there are mostly 10 to 25. The film wasn't annealed about the proton. At −1, H may be H⁻ on metal, or a hydroxyl beside two electrons that metals trap, which in In–Ga–Zn oxides is usually the lower. The methods share their cells, so they can agree on a difference that is only the cells' scatter, and the margin is only about one standard error of a difference. A formation energy has the Fermi level at the same method's conduction edge, with the atoms at rest, counts O from ½O₂ and H from ½H₂, and has Kumagai and Oba's correction for a charge's images, as the mean over the cell's converged structures at that charge. The level is the Fermi level at which the lowest forms that were found at the two charges tie, wherever they lie in the cell. It's counted from that edge, so one in the gap is negative. We found no measured thermodynamic level or formation energy of this defect in an amorphous film, so those and their trends with composition are unchecked. r²SCAN and HSE06 make H a shallow donor in crystalline ZnO, In₂O₃ and β-Ga₂O₃, as H or muonium is observed to be, while DD-PBE0 and HISS put its (+1/−1) level 0.3 eV under β-Ga₂O₃'s conduction edge. In dense amorphous InGaZnO₄ each method makes the lowest H⁺ stabler than the lowest H⁻ up to the conduction edge, in all eight cells, and in HSE06 no neutral atom was stable at any of 58 sites, as measured carriers and muons imply. A hydroxyl beside two trapped electrons, which was searched after that check, is stabler than the cell's lowest H⁺ at the edge in one of them in DD-PBE0 and HISS, and in none in r²SCAN or HSE06. With no bar set, H⁻'s filled level there (at the 50 or so sites where it stood out from the valence band) was on average 27% shallower in HSE06 than a measured state that grows with H but may be OH's, and 3 to 6% deeper in HISS and DD-PBE0. Five of hydrogen's harmonic wavenumbers in crystalline ZnO and In₂O₃ were 5.3% from measured ones in r²SCAN (root mean square, with the stretches' anharmonicity taken out), which just misses our bar of 5%. HSE06's gap of amorphous InGaZnO₄ is 21% under measured ones, and DD-PBE0's and HISS's are 8 to 9% over."], "members": [{"member": "5.84 g/cm³, cooled at 10 K/ps", "note": "8 cells have it, and the standard error is about 0.03.", "r²SCAN": 1.0, "HSE06": 0.84, "DD-PBE0": 0.44, "HISS": 0.48, "HSE06, relaxed": 0.81}, {"member": "5.53 g/cm³, cooled at 10 K/ps", "note": "8 cells have it, and the standard error is about 0.03.", "r²SCAN": 0.89, "HSE06": 0.73, "DD-PBE0": 0.28, "HISS": 0.42, "HSE06, relaxed": 0.69}, {"member": "5.24 g/cm³, cooled at 10 K/ps", "note": "8 cells have it, and the standard error is about 0.04.", "r²SCAN": 0.84, "HSE06": 0.66, "DD-PBE0": 0.15, "HISS": 0.35, "HSE06, relaxed": 0.61}, {"member": "4.75 g/cm³, cooled at 10 K/ps", "note": "8 cells have it, and the standard error is about 0.04.", "r²SCAN": 0.73, "HSE06": 0.58, "DD-PBE0": -0.02, "HISS": 0.3, "HSE06, relaxed": 0.54}], "agreement": {"margin": 0.06, "all methods": {"on_each_member's_sign": {"agree": 3, "disagree": 0, "too_close_to_tell": 1}, "on_each_pair's_order": {"agree": 3, "disagree": 0, "too_close_to_tell": 3}}, "HSE06 against r²SCAN": {"on_each_member's_sign": {"agree": 4, "disagree": 0}, "on_each_pair's_order": {"agree": 5, "disagree": 0, "too_close_to_tell": 1}, "mean_difference": -0.163, "mean_absolute_difference_as_percent_of_the_mean_size": 18.8, "mean_absolute_difference_in_changes_between_members_as_percent_of_their_mean_size": 10.5}, "DD-PBE0 against r²SCAN": {"on_each_member's_sign": {"agree": 3, "disagree": 0, "too_close_to_tell": 1}, "on_each_pair's_order": {"agree": 5, "disagree": 0, "too_close_to_tell": 1}, "mean_difference": -0.652, "mean_absolute_difference_as_percent_of_the_mean_size": 75.4, "mean_absolute_difference_in_changes_between_members_as_percent_of_their_mean_size": 75.6}, "HISS against r²SCAN": {"on_each_member's_sign": {"agree": 4, "disagree": 0}, "on_each_pair's_order": {"agree": 3, "disagree": 0, "too_close_to_tell": 3}, "mean_difference": -0.478, "mean_absolute_difference_as_percent_of_the_mean_size": 55.2, "mean_absolute_difference_in_changes_between_members_as_percent_of_their_mean_size": 33.7}, "HSE06, relaxed against r²SCAN": {"on_each_member's_sign": {"agree": 4, "disagree": 0}, "on_each_pair's_order": {"agree": 5, "disagree": 0, "too_close_to_tell": 1}, "mean_difference": -0.202, "mean_absolute_difference_as_percent_of_the_mean_size": 23.4, "mean_absolute_difference_in_changes_between_members_as_percent_of_their_mean_size": 15.1}}}, {"quantity": "the mean over cells of the level (+1/−1) between a cell's lowest forms, with the lower of H⁻ and a hydroxyl beside two trapped electrons, from the conduction edge, in eV", "methods_and_checks": ["Plane-wave PAW DFT, in periodic amorphous cells of about 72 metal atoms that a learned potential quenched and r²SCAN relaxed. r²SCAN found the structures, and the hybrids are single points there. DD-PBE0 has 1/ε∞ of exact exchange, and HISS is a double range-separated hybrid. \"HSE06, relaxed\" is no single point, but has each structure converged again in HSE06. The hybrids ran only at each cell's weightiest sites and saddles, of which there are mostly 10 to 25. The film wasn't annealed about the proton. At −1, H may be H⁻ on metal, or a hydroxyl beside two electrons that metals trap, which in In–Ga–Zn oxides is usually the lower. The methods share their cells, so they can agree on a difference that is only the cells' scatter, and the margin is only about one standard error of a difference. A formation energy has the Fermi level at the same method's conduction edge, with the atoms at rest, counts O from ½O₂ and H from ½H₂, and has Kumagai and Oba's correction for a charge's images, as the mean over the cell's converged structures at that charge. The level is the Fermi level at which the lowest forms that were found at the two charges tie, wherever they lie in the cell. It's counted from that edge, so one in the gap is negative. At −1, H was also searched throughout the cell as a hydroxyl beside two electrons that metals trap, mostly by drawing two metals together as the O between them made way. That search was at (¼, ¼, ¼), and passed over any form whose undoing left the glass itself lower. Each such form has its own correction for images. It had no hops, so how fast it arises is unknown. We found no measured thermodynamic level or formation energy of this defect in an amorphous film, so those and their trends with composition are unchecked. r²SCAN and HSE06 make H a shallow donor in crystalline ZnO, In₂O₃ and β-Ga₂O₃, as H or muonium is observed to be, while DD-PBE0 and HISS put its (+1/−1) level 0.3 eV under β-Ga₂O₃'s conduction edge. In dense amorphous InGaZnO₄ each method makes the lowest H⁺ stabler than the lowest H⁻ up to the conduction edge, in all eight cells, and in HSE06 no neutral atom was stable at any of 58 sites, as measured carriers and muons imply. A hydroxyl beside two trapped electrons, which was searched after that check, is stabler than the cell's lowest H⁺ at the edge in one of them in DD-PBE0 and HISS, and in none in r²SCAN or HSE06. With no bar set, H⁻'s filled level there (at the 50 or so sites where it stood out from the valence band) was on average 27% shallower in HSE06 than a measured state that grows with H but may be OH's, and 3 to 6% deeper in HISS and DD-PBE0. Five of hydrogen's harmonic wavenumbers in crystalline ZnO and In₂O₃ were 5.3% from measured ones in r²SCAN (root mean square, with the stretches' anharmonicity taken out), which just misses our bar of 5%. HSE06's gap of amorphous InGaZnO₄ is 21% under measured ones, and DD-PBE0's and HISS's are 8 to 9% over."], "members": [{"member": "5.84 g/cm³, cooled at 10 K/ps", "note": "8 cells have it, and the standard error is about 0.06. In 4 of those cells it rests on a trap that is shallow in r²SCAN, and half or more of such forms ionised in a larger cell.", "r²SCAN": 0.76, "HSE06": 0.56, "DD-PBE0": 0.17, "HISS": 0.27, "HSE06, relaxed": 0.53}, {"member": "5.53 g/cm³, cooled at 10 K/ps", "note": "8 cells have it, and the standard error is about 0.04. In 1 of those cells it rests on a trap that is shallow in r²SCAN, and half or more of such forms ionised in a larger cell.", "r²SCAN": 0.56, "HSE06": 0.37, "DD-PBE0": -0.06, "HISS": 0.16, "HSE06, relaxed": 0.33}, {"member": "5.24 g/cm³, cooled at 10 K/ps", "note": "8 cells have it, and the standard error is about 0.08. In 1 of those cells it rests on a trap that is shallow in r²SCAN, and half or more of such forms ionised in a larger cell.", "r²SCAN": 0.49, "HSE06": 0.27, "DD-PBE0": -0.23, "HISS": -0.02, "HSE06, relaxed": 0.21}, {"member": "4.75 g/cm³, cooled at 10 K/ps", "note": "8 cells have it, and the standard error is about 0.05.", "r²SCAN": 0.46, "HSE06": 0.25, "DD-PBE0": -0.31, "HISS": 0.05, "HSE06, relaxed": 0.22}], "agreement": {"margin": 0.11, "all methods": {"on_each_member's_sign": {"agree": 1, "disagree": 2, "too_close_to_tell": 1}, "on_each_pair's_order": {"agree": 2, "disagree": 0, "too_close_to_tell": 4}}, "HSE06 against r²SCAN": {"on_each_member's_sign": {"agree": 4, "disagree": 0}, "on_each_pair's_order": {"agree": 3, "disagree": 0, "too_close_to_tell": 3}, "mean_difference": -0.205, "mean_absolute_difference_as_percent_of_the_mean_size": 36.1, "mean_absolute_difference_in_changes_between_members_as_percent_of_their_mean_size": 10.3}, "DD-PBE0 against r²SCAN": {"on_each_member's_sign": {"agree": 1, "disagree": 2, "too_close_to_tell": 1}, "on_each_pair's_order": {"agree": 3, "disagree": 0, "too_close_to_tell": 3}, "mean_difference": -0.675, "mean_absolute_difference_as_percent_of_the_mean_size": 118.9, "mean_absolute_difference_in_changes_between_members_as_percent_of_their_mean_size": 66.0}, "HISS against r²SCAN": {"on_each_member's_sign": {"agree": 2, "disagree": 0, "too_close_to_tell": 2}, "on_each_pair's_order": {"agree": 2, "disagree": 0, "too_close_to_tell": 4}, "mean_difference": -0.453, "mean_absolute_difference_as_percent_of_the_mean_size": 79.7, "mean_absolute_difference_in_changes_between_members_as_percent_of_their_mean_size": 42.3}, "HSE06, relaxed against r²SCAN": {"on_each_member's_sign": {"agree": 4, "disagree": 0}, "on_each_pair's_order": {"agree": 3, "disagree": 0, "too_close_to_tell": 3}, "mean_difference": -0.245, "mean_absolute_difference_as_percent_of_the_mean_size": 43.2, "mean_absolute_difference_in_changes_between_members_as_percent_of_their_mean_size": 16.5}}}, {"quantity": "the mean over cells of a cell's lowest formation energy at charge +1, with the Fermi level at the conduction edge, in eV", "methods_and_checks": ["Plane-wave PAW DFT, in periodic amorphous cells of about 72 metal atoms that a learned potential quenched and r²SCAN relaxed. r²SCAN found the structures, and the hybrids are single points there. DD-PBE0 has 1/ε∞ of exact exchange, and HISS is a double range-separated hybrid. \"HSE06, relaxed\" is no single point, but has each structure converged again in HSE06. The hybrids ran only at each cell's weightiest sites and saddles, of which there are mostly 10 to 25. The film wasn't annealed about the proton. At −1, H may be H⁻ on metal, or a hydroxyl beside two electrons that metals trap, which in In–Ga–Zn oxides is usually the lower. The methods share their cells, so they can agree on a difference that is only the cells' scatter, and the margin is only about one standard error of a difference. A formation energy has the Fermi level at the same method's conduction edge, with the atoms at rest, counts O from ½O₂ and H from ½H₂, and has Kumagai and Oba's correction for a charge's images, as the mean over the cell's converged structures at that charge. The level is the Fermi level at which the lowest forms that were found at the two charges tie, wherever they lie in the cell. It's counted from that edge, so one in the gap is negative. We found no measured thermodynamic level or formation energy of this defect in an amorphous film, so those and their trends with composition are unchecked. r²SCAN and HSE06 make H a shallow donor in crystalline ZnO, In₂O₃ and β-Ga₂O₃, as H or muonium is observed to be, while DD-PBE0 and HISS put its (+1/−1) level 0.3 eV under β-Ga₂O₃'s conduction edge. In dense amorphous InGaZnO₄ each method makes the lowest H⁺ stabler than the lowest H⁻ up to the conduction edge, in all eight cells, and in HSE06 no neutral atom was stable at any of 58 sites, as measured carriers and muons imply. A hydroxyl beside two trapped electrons, which was searched after that check, is stabler than the cell's lowest H⁺ at the edge in one of them in DD-PBE0 and HISS, and in none in r²SCAN or HSE06. With no bar set, H⁻'s filled level there (at the 50 or so sites where it stood out from the valence band) was on average 27% shallower in HSE06 than a measured state that grows with H but may be OH's, and 3 to 6% deeper in HISS and DD-PBE0. Five of hydrogen's harmonic wavenumbers in crystalline ZnO and In₂O₃ were 5.3% from measured ones in r²SCAN (root mean square, with the stretches' anharmonicity taken out), which just misses our bar of 5%. HSE06's gap of amorphous InGaZnO₄ is 21% under measured ones, and DD-PBE0's and HISS's are 8 to 9% over."], "members": [{"member": "5.84 g/cm³, cooled at 10 K/ps", "note": "8 cells have it, and the standard error is about 0.05.", "r²SCAN": -1.23, "HSE06": -1.07, "DD-PBE0": -0.68, "HISS": -0.78, "HSE06, relaxed": -1.03}, {"member": "5.53 g/cm³, cooled at 10 K/ps", "note": "8 cells have it, and the standard error is about 0.05.", "r²SCAN": -1.18, "HSE06": -1.01, "DD-PBE0": -0.58, "HISS": -0.77, "HSE06, relaxed": -0.97}, {"member": "5.24 g/cm³, cooled at 10 K/ps", "note": "8 cells have it, and the standard error is about 0.05.", "r²SCAN": -1.14, "HSE06": -0.95, "DD-PBE0": -0.47, "HISS": -0.69, "HSE06, relaxed": -0.92}, {"member": "4.75 g/cm³, cooled at 10 K/ps", "note": "8 cells have it, and the standard error is about 0.07.", "r²SCAN": -1.17, "HSE06": -1.03, "DD-PBE0": -0.44, "HISS": -0.78, "HSE06, relaxed": -1.0}], "agreement": {"margin": 0.1, "all methods": {"on_each_member's_sign": {"agree": 4, "disagree": 0}, "on_each_pair's_order": {"agree": 0, "disagree": 0, "too_close_to_tell": 6}}, "HSE06 against r²SCAN": {"on_each_member's_sign": {"agree": 4, "disagree": 0}, "on_each_pair's_order": {"agree": 0, "disagree": 0, "too_close_to_tell": 6}, "mean_difference": 0.165, "mean_absolute_difference_as_percent_of_the_mean_size": 14.0, "mean_absolute_difference_in_changes_between_members_as_percent_of_their_mean_size": null}, "DD-PBE0 against r²SCAN": {"on_each_member's_sign": {"agree": 4, "disagree": 0}, "on_each_pair's_order": {"agree": 0, "disagree": 0, "too_close_to_tell": 6}, "mean_difference": 0.637, "mean_absolute_difference_as_percent_of_the_mean_size": 54.0, "mean_absolute_difference_in_changes_between_members_as_percent_of_their_mean_size": null}, "HISS against r²SCAN": {"on_each_member's_sign": {"agree": 4, "disagree": 0}, "on_each_pair's_order": {"agree": 0, "disagree": 0, "too_close_to_tell": 6}, "mean_difference": 0.425, "mean_absolute_difference_as_percent_of_the_mean_size": 36.0, "mean_absolute_difference_in_changes_between_members_as_percent_of_their_mean_size": null}, "HSE06, relaxed against r²SCAN": {"on_each_member's_sign": {"agree": 4, "disagree": 0}, "on_each_pair's_order": {"agree": 0, "disagree": 0, "too_close_to_tell": 6}, "mean_difference": 0.2, "mean_absolute_difference_as_percent_of_the_mean_size": 16.9, "mean_absolute_difference_in_changes_between_members_as_percent_of_their_mean_size": null}}}, {"quantity": "the mean over cells of a cell's lowest formation energy at charge −1 as H⁻, with the Fermi level at the conduction edge, in eV", "methods_and_checks": ["Plane-wave PAW DFT, in periodic amorphous cells of about 72 metal atoms that a learned potential quenched and r²SCAN relaxed. r²SCAN found the structures, and the hybrids are single points there. DD-PBE0 has 1/ε∞ of exact exchange, and HISS is a double range-separated hybrid. \"HSE06, relaxed\" is no single point, but has each structure converged again in HSE06. The hybrids ran only at each cell's weightiest sites and saddles, of which there are mostly 10 to 25. The film wasn't annealed about the proton. At −1, H may be H⁻ on metal, or a hydroxyl beside two electrons that metals trap, which in In–Ga–Zn oxides is usually the lower. The methods share their cells, so they can agree on a difference that is only the cells' scatter, and the margin is only about one standard error of a difference. A formation energy has the Fermi level at the same method's conduction edge, with the atoms at rest, counts O from ½O₂ and H from ½H₂, and has Kumagai and Oba's correction for a charge's images, as the mean over the cell's converged structures at that charge. The level is the Fermi level at which the lowest forms that were found at the two charges tie, wherever they lie in the cell. It's counted from that edge, so one in the gap is negative. We found no measured thermodynamic level or formation energy of this defect in an amorphous film, so those and their trends with composition are unchecked. r²SCAN and HSE06 make H a shallow donor in crystalline ZnO, In₂O₃ and β-Ga₂O₃, as H or muonium is observed to be, while DD-PBE0 and HISS put its (+1/−1) level 0.3 eV under β-Ga₂O₃'s conduction edge. In dense amorphous InGaZnO₄ each method makes the lowest H⁺ stabler than the lowest H⁻ up to the conduction edge, in all eight cells, and in HSE06 no neutral atom was stable at any of 58 sites, as measured carriers and muons imply. A hydroxyl beside two trapped electrons, which was searched after that check, is stabler than the cell's lowest H⁺ at the edge in one of them in DD-PBE0 and HISS, and in none in r²SCAN or HSE06. With no bar set, H⁻'s filled level there (at the 50 or so sites where it stood out from the valence band) was on average 27% shallower in HSE06 than a measured state that grows with H but may be OH's, and 3 to 6% deeper in HISS and DD-PBE0. Five of hydrogen's harmonic wavenumbers in crystalline ZnO and In₂O₃ were 5.3% from measured ones in r²SCAN (root mean square, with the stretches' anharmonicity taken out), which just misses our bar of 5%. HSE06's gap of amorphous InGaZnO₄ is 21% under measured ones, and DD-PBE0's and HISS's are 8 to 9% over."], "members": [{"member": "5.84 g/cm³, cooled at 10 K/ps", "note": "8 cells have it, and the standard error is about 0.06.", "r²SCAN": 0.78, "HSE06": 0.61, "DD-PBE0": 0.19, "HISS": 0.18, "HSE06, relaxed": 0.58}, {"member": "5.53 g/cm³, cooled at 10 K/ps", "note": "8 cells have it, and the standard error is about 0.09.", "r²SCAN": 0.6, "HSE06": 0.45, "DD-PBE0": -0.02, "HISS": 0.07, "HSE06, relaxed": 0.41}, {"member": "5.24 g/cm³, cooled at 10 K/ps", "note": "8 cells have it, and the standard error is about 0.08.", "r²SCAN": 0.54, "HSE06": 0.36, "DD-PBE0": -0.16, "HISS": 0.01, "HSE06, relaxed": 0.29}, {"member": "4.75 g/cm³, cooled at 10 K/ps", "note": "8 cells have it, and the standard error is about 0.05.", "r²SCAN": 0.29, "HSE06": 0.12, "DD-PBE0": -0.48, "HISS": -0.18, "HSE06, relaxed": 0.09}], "agreement": {"margin": 0.12, "all methods": {"on_each_member's_sign": {"agree": 1, "disagree": 2, "too_close_to_tell": 1}, "on_each_pair's_order": {"agree": 4, "disagree": 0, "too_close_to_tell": 2}}, "HSE06 against r²SCAN": {"on_each_member's_sign": {"agree": 3, "disagree": 0, "too_close_to_tell": 1}, "on_each_pair's_order": {"agree": 5, "disagree": 0, "too_close_to_tell": 1}, "mean_difference": -0.168, "mean_absolute_difference_as_percent_of_the_mean_size": 30.3, "mean_absolute_difference_in_changes_between_members_as_percent_of_their_mean_size": 5.9}, "DD-PBE0 against r²SCAN": {"on_each_member's_sign": {"agree": 1, "disagree": 2, "too_close_to_tell": 1}, "on_each_pair's_order": {"agree": 5, "disagree": 0, "too_close_to_tell": 1}, "mean_difference": -0.67, "mean_absolute_difference_as_percent_of_the_mean_size": 121.3, "mean_absolute_difference_in_changes_between_members_as_percent_of_their_mean_size": 40.5}, "HISS against r²SCAN": {"on_each_member's_sign": {"agree": 1, "disagree": 1, "too_close_to_tell": 2}, "on_each_pair's_order": {"agree": 4, "disagree": 0, "too_close_to_tell": 2}, "mean_difference": -0.532, "mean_absolute_difference_as_percent_of_the_mean_size": 96.4, "mean_absolute_difference_in_changes_between_members_as_percent_of_their_mean_size": 25.5}, "HSE06, relaxed against r²SCAN": {"on_each_member's_sign": {"agree": 3, "disagree": 0, "too_close_to_tell": 1}, "on_each_pair's_order": {"agree": 5, "disagree": 0, "too_close_to_tell": 1}, "mean_difference": -0.21, "mean_absolute_difference_as_percent_of_the_mean_size": 38.0, "mean_absolute_difference_in_changes_between_members_as_percent_of_their_mean_size": 11.8}}}, {"quantity": "the mean over cells of the long-range barrier at charge +1, in eV", "methods_and_checks": ["Plane-wave PAW DFT, in periodic amorphous cells of about 72 metal atoms that a learned potential quenched and r²SCAN relaxed. r²SCAN found the structures, and the hybrids are single points there. DD-PBE0 has 1/ε∞ of exact exchange, and HISS is a double range-separated hybrid. \"HSE06, relaxed\" is no single point, but has each structure converged again in HSE06. The hybrids ran only at each cell's weightiest sites and saddles, of which there are mostly 10 to 25. The film wasn't annealed about the proton. At −1, H may be H⁻ on metal, or a hydroxyl beside two electrons that metals trap, which in In–Ga–Zn oxides is usually the lower. The methods share their cells, so they can agree on a difference that is only the cells' scatter, and the margin is only about one standard error of a difference. D is the diffusivity of one defect of charge +1 on a cell's network of hops, and the barrier is that of the lowest way across it. D at the edge is for the Fermi level at the conduction edge, if the proton freely becomes the cell's lowest hydride or, where that was searched, its lowest hydroxyl beside two trapped electrons, which are assumed not to move. It counts H's own three modes in each. A hydride can in fact hop, which may raise it by several decades where the (+1/−1) level is in the gap, while a lower form at −1 would lower it. For H⁺ in crystalline In₂O₃, HSE06's diffusivity at 450 °C was 6 times the measured one, within our bar of 30 times, but its activation energy was 44% (0.21 eV) too high, which misses our bar of 25%. In amorphous InGaZnO₄, HSE06's diffusivity (a geometric mean of eight cells) was off from four measured ones by a factor of 12 (from the logarithms' root mean square), within the bar of 30, being about 12 times too low at 100 °C and 19 times too high at 400. Its activation energy was 54% (0.44 eV) over the slope through those four, which misses the bar of 25%, and the other methods' were 46 to 68% over. The search was widened after the first comparison, in which HSE06 had a factor of 14 and 61%. The four are from one study, by way of a later paper's figure, of films rich in H whose ratio we took to be 1:1:1, and don't lie on one line: deuterium's slope up to 200 °C is 0.89 eV, and H's from 300 °C is 1.29. In crystalline ZnO, where we set no bar as measured slopes disagree, HSE06's diffusivity at 300 °C was about 85 times two measured ones, which traps may lower. Models of films' anneals and transistors' drift that were built on like calculations have missed their tests against measurements."], "members": [{"member": "5.84 g/cm³, cooled at 10 K/ps", "note": "8 cells have it, and the standard error is about 0.07.", "r²SCAN": 1.28, "HSE06": 1.35, "DD-PBE0": 1.37, "HISS": 1.45, "HSE06, relaxed": 1.35}, {"member": "5.53 g/cm³, cooled at 10 K/ps", "note": "8 cells have it, and the standard error is about 0.04.", "r²SCAN": 1.31, "HSE06": 1.35, "DD-PBE0": 1.39, "HISS": 1.51, "HSE06, relaxed": 1.35}, {"member": "5.24 g/cm³, cooled at 10 K/ps", "note": "8 cells have it, and the standard error is about 0.05.", "r²SCAN": 1.23, "HSE06": 1.29, "DD-PBE0": 1.34, "HISS": 1.45, "HSE06, relaxed": 1.3}, {"member": "4.75 g/cm³, cooled at 10 K/ps", "note": "8 cells have it, and the standard error is about 0.07.", "r²SCAN": 1.45, "HSE06": 1.52, "DD-PBE0": 1.57, "HISS": 1.63, "HSE06, relaxed": 1.52}], "agreement": {"margin": 0.09, "all methods": {"on_each_member's_sign": {"agree": 4, "disagree": 0}, "on_each_pair's_order": {"agree": 3, "disagree": 0, "too_close_to_tell": 3}}, "HSE06 against r²SCAN": {"on_each_member's_sign": {"agree": 4, "disagree": 0}, "on_each_pair's_order": {"agree": 3, "disagree": 0, "too_close_to_tell": 3}, "mean_difference": 0.06, "mean_absolute_difference_as_percent_of_the_mean_size": 4.6, "mean_absolute_difference_in_changes_between_members_as_percent_of_their_mean_size": 14.5}, "DD-PBE0 against r²SCAN": {"on_each_member's_sign": {"agree": 4, "disagree": 0}, "on_each_pair's_order": {"agree": 3, "disagree": 0, "too_close_to_tell": 3}, "mean_difference": 0.1, "mean_absolute_difference_as_percent_of_the_mean_size": 7.6, "mean_absolute_difference_in_changes_between_members_as_percent_of_their_mean_size": 20.3}, "HISS against r²SCAN": {"on_each_member's_sign": {"agree": 4, "disagree": 0}, "on_each_pair's_order": {"agree": 3, "disagree": 0, "too_close_to_tell": 3}, "mean_difference": 0.192, "mean_absolute_difference_as_percent_of_the_mean_size": 14.6, "mean_absolute_difference_in_changes_between_members_as_percent_of_their_mean_size": 24.6}, "HSE06, relaxed against r²SCAN": {"on_each_member's_sign": {"agree": 4, "disagree": 0}, "on_each_pair's_order": {"agree": 3, "disagree": 0, "too_close_to_tell": 3}, "mean_difference": 0.0625, "mean_absolute_difference_as_percent_of_the_mean_size": 4.7, "mean_absolute_difference_in_changes_between_members_as_percent_of_their_mean_size": 13.0}}}, {"quantity": "the mean over cells of the formation energy at charge +1 at the top of the lowest way of hops across a cell, with the Fermi level at the conduction edge, in eV", "methods_and_checks": ["Plane-wave PAW DFT, in periodic amorphous cells of about 72 metal atoms that a learned potential quenched and r²SCAN relaxed. r²SCAN found the structures, and the hybrids are single points there. DD-PBE0 has 1/ε∞ of exact exchange, and HISS is a double range-separated hybrid. \"HSE06, relaxed\" is no single point, but has each structure converged again in HSE06. The hybrids ran only at each cell's weightiest sites and saddles, of which there are mostly 10 to 25. The film wasn't annealed about the proton. At −1, H may be H⁻ on metal, or a hydroxyl beside two electrons that metals trap, which in In–Ga–Zn oxides is usually the lower. The methods share their cells, so they can agree on a difference that is only the cells' scatter, and the margin is only about one standard error of a difference. A formation energy has the Fermi level at the same method's conduction edge, with the atoms at rest, counts O from ½O₂ and H from ½H₂, and has Kumagai and Oba's correction for a charge's images, as the mean over the cell's converged structures at that charge. The level is the Fermi level at which the lowest forms that were found at the two charges tie, wherever they lie in the cell. It's counted from that edge, so one in the gap is negative. For H⁺ in crystalline In₂O₃, HSE06's diffusivity at 450 °C was 6 times the measured one, within our bar of 30 times, but its activation energy was 44% (0.21 eV) too high, which misses our bar of 25%. In amorphous InGaZnO₄, HSE06's diffusivity (a geometric mean of eight cells) was off from four measured ones by a factor of 12 (from the logarithms' root mean square), within the bar of 30, being about 12 times too low at 100 °C and 19 times too high at 400. Its activation energy was 54% (0.44 eV) over the slope through those four, which misses the bar of 25%, and the other methods' were 46 to 68% over. The search was widened after the first comparison, in which HSE06 had a factor of 14 and 61%. The four are from one study, by way of a later paper's figure, of films rich in H whose ratio we took to be 1:1:1, and don't lie on one line: deuterium's slope up to 200 °C is 0.89 eV, and H's from 300 °C is 1.29. In crystalline ZnO, where we set no bar as measured slopes disagree, HSE06's diffusivity at 300 °C was about 85 times two measured ones, which traps may lower. Models of films' anneals and transistors' drift that were built on like calculations have missed their tests against measurements."], "members": [{"member": "5.84 g/cm³, cooled at 10 K/ps", "note": "8 cells have it, and the standard error is about 0.03.", "r²SCAN": 0.05, "HSE06": 0.28, "DD-PBE0": 0.69, "HISS": 0.67, "HSE06, relaxed": 0.31}, {"member": "5.53 g/cm³, cooled at 10 K/ps", "note": "8 cells have it, and the standard error is about 0.03.", "r²SCAN": 0.14, "HSE06": 0.34, "DD-PBE0": 0.81, "HISS": 0.74, "HSE06, relaxed": 0.38}, {"member": "5.24 g/cm³, cooled at 10 K/ps", "note": "8 cells have it, and the standard error is about 0.06.", "r²SCAN": 0.1, "HSE06": 0.34, "DD-PBE0": 0.88, "HISS": 0.76, "HSE06, relaxed": 0.38}, {"member": "4.75 g/cm³, cooled at 10 K/ps", "note": "8 cells have it, and the standard error is about 0.06.", "r²SCAN": 0.28, "HSE06": 0.49, "DD-PBE0": 1.12, "HISS": 0.85, "HSE06, relaxed": 0.52}], "agreement": {"margin": 0.08, "all methods": {"on_each_member's_sign": {"agree": 3, "disagree": 0, "too_close_to_tell": 1}, "on_each_pair's_order": {"agree": 3, "disagree": 0, "too_close_to_tell": 3}}, "HSE06 against r²SCAN": {"on_each_member's_sign": {"agree": 3, "disagree": 0, "too_close_to_tell": 1}, "on_each_pair's_order": {"agree": 3, "disagree": 0, "too_close_to_tell": 3}, "mean_difference": 0.22, "mean_absolute_difference_as_percent_of_the_mean_size": 154.4, "mean_absolute_difference_in_changes_between_members_as_percent_of_their_mean_size": 19.2}, "DD-PBE0 against r²SCAN": {"on_each_member's_sign": {"agree": 3, "disagree": 0, "too_close_to_tell": 1}, "on_each_pair's_order": {"agree": 4, "disagree": 0, "too_close_to_tell": 2}, "mean_difference": 0.733, "mean_absolute_difference_as_percent_of_the_mean_size": 514.0, "mean_absolute_difference_in_changes_between_members_as_percent_of_their_mean_size": 97.3}, "HISS against r²SCAN": {"on_each_member's_sign": {"agree": 3, "disagree": 0, "too_close_to_tell": 1}, "on_each_pair's_order": {"agree": 3, "disagree": 0, "too_close_to_tell": 3}, "mean_difference": 0.613, "mean_absolute_difference_as_percent_of_the_mean_size": 429.8, "mean_absolute_difference_in_changes_between_members_as_percent_of_their_mean_size": 39.7}, "HSE06, relaxed against r²SCAN": {"on_each_member's_sign": {"agree": 3, "disagree": 0, "too_close_to_tell": 1}, "on_each_pair's_order": {"agree": 3, "disagree": 0, "too_close_to_tell": 3}, "mean_difference": 0.255, "mean_absolute_difference_as_percent_of_the_mean_size": 178.9, "mean_absolute_difference_in_changes_between_members_as_percent_of_their_mean_size": 19.2}}}, {"quantity": "the mean over cells of log10 of D, in cm²/s, at 300 °C", "methods_and_checks": ["Plane-wave PAW DFT, in periodic amorphous cells of about 72 metal atoms that a learned potential quenched and r²SCAN relaxed. r²SCAN found the structures, and the hybrids are single points there. DD-PBE0 has 1/ε∞ of exact exchange, and HISS is a double range-separated hybrid. \"HSE06, relaxed\" is no single point, but has each structure converged again in HSE06. The hybrids ran only at each cell's weightiest sites and saddles, of which there are mostly 10 to 25. The film wasn't annealed about the proton. At −1, H may be H⁻ on metal, or a hydroxyl beside two electrons that metals trap, which in In–Ga–Zn oxides is usually the lower. The methods share their cells, so they can agree on a difference that is only the cells' scatter, and the margin is only about one standard error of a difference. D is the diffusivity of one defect of charge +1 on a cell's network of hops, and the barrier is that of the lowest way across it. D at the edge is for the Fermi level at the conduction edge, if the proton freely becomes the cell's lowest hydride or, where that was searched, its lowest hydroxyl beside two trapped electrons, which are assumed not to move. It counts H's own three modes in each. A hydride can in fact hop, which may raise it by several decades where the (+1/−1) level is in the gap, while a lower form at −1 would lower it. For H⁺ in crystalline In₂O₃, HSE06's diffusivity at 450 °C was 6 times the measured one, within our bar of 30 times, but its activation energy was 44% (0.21 eV) too high, which misses our bar of 25%. In amorphous InGaZnO₄, HSE06's diffusivity (a geometric mean of eight cells) was off from four measured ones by a factor of 12 (from the logarithms' root mean square), within the bar of 30, being about 12 times too low at 100 °C and 19 times too high at 400. Its activation energy was 54% (0.44 eV) over the slope through those four, which misses the bar of 25%, and the other methods' were 46 to 68% over. The search was widened after the first comparison, in which HSE06 had a factor of 14 and 61%. The four are from one study, by way of a later paper's figure, of films rich in H whose ratio we took to be 1:1:1, and don't lie on one line: deuterium's slope up to 200 °C is 0.89 eV, and H's from 300 °C is 1.29. In crystalline ZnO, where we set no bar as measured slopes disagree, HSE06's diffusivity at 300 °C was about 85 times two measured ones, which traps may lower. Models of films' anneals and transistors' drift that were built on like calculations have missed their tests against measurements."], "members": [{"member": "5.84 g/cm³, cooled at 10 K/ps", "note": "8 cells have it, and the standard error is about 0.5.", "r²SCAN": -12.0, "HSE06": -12.5, "DD-PBE0": -12.6, "HISS": -13.4, "HSE06, relaxed": -12.4}, {"member": "5.53 g/cm³, cooled at 10 K/ps", "note": "8 cells have it, and the standard error is about 0.4.", "r²SCAN": -12.5, "HSE06": -12.7, "DD-PBE0": -12.9, "HISS": -13.6, "HSE06, relaxed": -12.8}, {"member": "5.24 g/cm³, cooled at 10 K/ps", "note": "8 cells have it, and the standard error is about 0.5.", "r²SCAN": -12.1, "HSE06": -12.2, "DD-PBE0": -12.5, "HISS": -13.3, "HSE06, relaxed": -12.2}, {"member": "4.75 g/cm³, cooled at 10 K/ps", "note": "8 cells have it, and the standard error is about 0.7.", "r²SCAN": -13.7, "HSE06": -14.2, "DD-PBE0": -14.6, "HISS": -15.1, "HSE06, relaxed": -14.2}], "agreement": {"margin": 1.0, "all methods": {"on_each_member's_sign": {"agree": 4, "disagree": 0}, "on_each_pair's_order": {"agree": 3, "disagree": 0, "too_close_to_tell": 3}}, "HSE06 against r²SCAN": {"on_each_member's_sign": {"agree": 4, "disagree": 0}, "on_each_pair's_order": {"agree": 3, "disagree": 0, "too_close_to_tell": 3}, "mean_difference": -0.325, "mean_absolute_difference_as_percent_of_the_mean_size": 2.6, "mean_absolute_difference_in_changes_between_members_as_percent_of_their_mean_size": null}, "DD-PBE0 against r²SCAN": {"on_each_member's_sign": {"agree": 4, "disagree": 0}, "on_each_pair's_order": {"agree": 3, "disagree": 0, "too_close_to_tell": 3}, "mean_difference": -0.575, "mean_absolute_difference_as_percent_of_the_mean_size": 4.6, "mean_absolute_difference_in_changes_between_members_as_percent_of_their_mean_size": null}, "HISS against r²SCAN": {"on_each_member's_sign": {"agree": 4, "disagree": 0}, "on_each_pair's_order": {"agree": 3, "disagree": 0, "too_close_to_tell": 3}, "mean_difference": -1.28, "mean_absolute_difference_as_percent_of_the_mean_size": 10.1, "mean_absolute_difference_in_changes_between_members_as_percent_of_their_mean_size": null}, "HSE06, relaxed against r²SCAN": {"on_each_member's_sign": {"agree": 4, "disagree": 0}, "on_each_pair's_order": {"agree": 3, "disagree": 0, "too_close_to_tell": 3}, "mean_difference": -0.325, "mean_absolute_difference_as_percent_of_the_mean_size": 2.6, "mean_absolute_difference_in_changes_between_members_as_percent_of_their_mean_size": null}}}, {"quantity": "the mean over cells of log10 of D at the edge, in cm²/s, at 300 °C", "methods_and_checks": ["Plane-wave PAW DFT, in periodic amorphous cells of about 72 metal atoms that a learned potential quenched and r²SCAN relaxed. r²SCAN found the structures, and the hybrids are single points there. DD-PBE0 has 1/ε∞ of exact exchange, and HISS is a double range-separated hybrid. \"HSE06, relaxed\" is no single point, but has each structure converged again in HSE06. The hybrids ran only at each cell's weightiest sites and saddles, of which there are mostly 10 to 25. The film wasn't annealed about the proton. At −1, H may be H⁻ on metal, or a hydroxyl beside two electrons that metals trap, which in In–Ga–Zn oxides is usually the lower. The methods share their cells, so they can agree on a difference that is only the cells' scatter, and the margin is only about one standard error of a difference. D is the diffusivity of one defect of charge +1 on a cell's network of hops, and the barrier is that of the lowest way across it. D at the edge is for the Fermi level at the conduction edge, if the proton freely becomes the cell's lowest hydride or, where that was searched, its lowest hydroxyl beside two trapped electrons, which are assumed not to move. It counts H's own three modes in each. A hydride can in fact hop, which may raise it by several decades where the (+1/−1) level is in the gap, while a lower form at −1 would lower it. For H⁺ in crystalline In₂O₃, HSE06's diffusivity at 450 °C was 6 times the measured one, within our bar of 30 times, but its activation energy was 44% (0.21 eV) too high, which misses our bar of 25%. In amorphous InGaZnO₄, HSE06's diffusivity (a geometric mean of eight cells) was off from four measured ones by a factor of 12 (from the logarithms' root mean square), within the bar of 30, being about 12 times too low at 100 °C and 19 times too high at 400. Its activation energy was 54% (0.44 eV) over the slope through those four, which misses the bar of 25%, and the other methods' were 46 to 68% over. The search was widened after the first comparison, in which HSE06 had a factor of 14 and 61%. The four are from one study, by way of a later paper's figure, of films rich in H whose ratio we took to be 1:1:1, and don't lie on one line: deuterium's slope up to 200 °C is 0.89 eV, and H's from 300 °C is 1.29. In crystalline ZnO, where we set no bar as measured slopes disagree, HSE06's diffusivity at 300 °C was about 85 times two measured ones, which traps may lower. Models of films' anneals and transistors' drift that were built on like calculations have missed their tests against measurements."], "members": [{"member": "5.84 g/cm³, cooled at 10 K/ps", "note": "8 cells have it, and the standard error is about 0.5.", "r²SCAN": -12.0, "HSE06": -12.5, "DD-PBE0": -13.0, "HISS": -13.7, "HSE06, relaxed": -12.4}, {"member": "5.53 g/cm³, cooled at 10 K/ps", "note": "8 cells have it, and the standard error is about 0.4.", "r²SCAN": -12.5, "HSE06": -12.7, "DD-PBE0": -14.1, "HISS": -13.7, "HSE06, relaxed": -12.8}, {"member": "5.24 g/cm³, cooled at 10 K/ps", "note": "8 cells have it, and the standard error is about 0.8.", "r²SCAN": -12.1, "HSE06": -12.4, "DD-PBE0": -16.4, "HISS": -14.9, "HSE06, relaxed": -12.8}, {"member": "4.75 g/cm³, cooled at 10 K/ps", "note": "8 cells have it, and the standard error is about 0.8.", "r²SCAN": -13.7, "HSE06": -14.2, "DD-PBE0": -19.8, "HISS": -15.7, "HSE06, relaxed": -14.2}], "agreement": {"margin": 1.08, "all methods": {"on_each_member's_sign": {"agree": 4, "disagree": 0}, "on_each_pair's_order": {"agree": 2, "disagree": 0, "too_close_to_tell": 4}}, "HSE06 against r²SCAN": {"on_each_member's_sign": {"agree": 4, "disagree": 0}, "on_each_pair's_order": {"agree": 3, "disagree": 0, "too_close_to_tell": 3}, "mean_difference": -0.375, "mean_absolute_difference_as_percent_of_the_mean_size": 3.0, "mean_absolute_difference_in_changes_between_members_as_percent_of_their_mean_size": null}, "DD-PBE0 against r²SCAN": {"on_each_member's_sign": {"agree": 4, "disagree": 0}, "on_each_pair's_order": {"agree": 3, "disagree": 0, "too_close_to_tell": 3}, "mean_difference": -3.25, "mean_absolute_difference_as_percent_of_the_mean_size": 25.8, "mean_absolute_difference_in_changes_between_members_as_percent_of_their_mean_size": null}, "HISS against r²SCAN": {"on_each_member's_sign": {"agree": 4, "disagree": 0}, "on_each_pair's_order": {"agree": 2, "disagree": 0, "too_close_to_tell": 4}, "mean_difference": -1.92, "mean_absolute_difference_as_percent_of_the_mean_size": 15.3, "mean_absolute_difference_in_changes_between_members_as_percent_of_their_mean_size": null}, "HSE06, relaxed against r²SCAN": {"on_each_member's_sign": {"agree": 4, "disagree": 0}, "on_each_pair's_order": {"agree": 3, "disagree": 0, "too_close_to_tell": 3}, "mean_difference": -0.475, "mean_absolute_difference_as_percent_of_the_mean_size": 3.8, "mean_absolute_difference_in_changes_between_members_as_percent_of_their_mean_size": null}}}]}